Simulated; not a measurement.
{"formula": "Sc2CrRu3", "space_group": "P6_3/mmc", "property": "orbital make-up of the electronic states", "method": {"name": "r²SCAN, with Löwdin's projections of the states", "program": "our DFT code", "known_error": "In our tests on 61 crystals, our DFT code and VASP agreed within 0.05 eV on a centre and 1 point on a share nine times in ten, but another choice of orbitals often changes a share by 10 to 60% of itself, and typically moves a centre by 0.1 eV, or by 0.3 for an early metal's d and 0.7 for a metal's p."}, "notes": ["Our DFT code projects the states on free atoms' orbitals, made orthogonal by Löwdin's method, and our own script averages over energy, so counts and shares are approximate.", "A shell's centre is the mean energy of the middle 80% of its filled states, over all its element's atoms, and its marks are the means around their 10% and 90% points. Its count includes its share of the bonds, so a formally empty shell has one too.", "Energies are from the Fermi level, and states are counted down to −12 eV, or −17 for Sc 3d and Cr 3d. A shell may have gaps between its marks, so its centre is a mean and needn't be a level. Weight in a distant band can pull a mark far out, and the centre too.", "Densities of states are of both spins, and are converged to about 5%, except beside narrow peaks and in dips. Those at the Fermi level are averaged over about 0.1 eV, so beside a steep edge they take in its tail.", "The rest of the states lies in shells that aren't named, such as most elements' outer s, or in no orbital, as between the atoms. Most metals' empty p shells aren't projected on, so their neighbours' counts and shares take in part of that weight.", "The d shell of Sc is wide enough to take in part of the neighbours' states, so its weight in the filled states and at the Fermi level can be too high.", "The remaining notes are on the crystal's structure and ground state.", "r²SCAN puts the magnetic metals Cr, Fe and Co too low in energy beside many of their compounds, so one that has been made can seem unstable, most of all where that element is among its competing phases.", "r²SCAN can give a metal moments that are too large, or that the real one lacks, and can choose the wrong order."], "structure": {"cell": {"a": 5.219, "c": 8.15}, "sites": [["Sc", "4f", "1/3", "2/3", 0.0663], ["Cr", "2a", 0, 0, 0], ["Ru", "6h", 0.8281, 0.6562, 0.25]], "relaxed_in": "r²SCAN", "starting_structure": "a calculated one from the Alexandria database"}, "values": {"filled_shells": {"Sc 3d": {"electrons_per_atom": 1.8, "centre_eV": -2.03, "lower_mark_eV": -4.1, "upper_mark_eV": -0.4}, "Cr 3d": {"electrons_per_atom": 5.0, "centre_eV": -2.07, "lower_mark_eV": -4.0, "upper_mark_eV": -0.6}, "Ru 4d": {"electrons_per_atom": 7.3, "centre_eV": -2.73, "lower_mark_eV": -4.5, "upper_mark_eV": -0.7}}, "states_at_the_fermi_level_per_eV_per_atom": 0.85, "mean_states_per_eV_per_atom_in_ranges_from_the_fermi_level": {"−1.5 to 0 eV": 1.02, "−0.3 to 0 eV": 0.82, "0 to 0.3 eV": 0.92, "0 to 1.5 eV": 0.96}, "shares_at_the_fermi_level_percent": {"Ru 4d": 65, "Sc 3d": 16, "Cr 3d": 10, "the rest": 9}, "states_at_the_fermi_level_per_eV_per_atom_of_its_element": {"Sc 3d": 0.4, "Cr 3d": 0.52, "Ru 4d": 1.11}}, "ground_state": {"method": "r²SCAN", "program": "our DFT code", "energy_above_hull_meV_per_atom": 50, "magnetic_order": "antiferromagnetic"}, "notes_on_the_results": {"notes": ["Within 1.5 eV of the Fermi level the density of states, per eV and atom and averaged over about 0.1 eV, is highest (1.32) at −1.25 eV. Within 1.5 eV of the Fermi level it is lowest (0.77) at +0.50 eV."]}, "run_times": {"this_property": ["Our DFT code, r²SCAN single point with density of states (12 atoms, 320 k-points, 1,800-point k-mesh for the density of states, spin-polarised): 46 s on 16 vCPUs (AMD EPYC)."]}}